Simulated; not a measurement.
{"formula": "KV2O4(IO3)3", "space_group": "Ima2", "property": "an insulator's quasiparticle gap, as photoemission measures it", "method": {"name": "G₀W₀, starting from the crystal as relaxed in r²SCAN", "program": "dft", "settings": {"start": "PBE"}, "as_run": ["G₀W₀ from PBE, by the DFT code, on the structure that r²SCAN relaxed in the DFT code, with the screening's full dependence on frequency and without spin–orbit coupling or phonons."], "by_quantity": ["band gap, least direct gap: G₀W₀ from PBE"], "in_general": "One step of many-body perturbation theory corrects a starting functional's band edges for screened exchange and correlation. Excitons, phonons and spin–orbit coupling, which usually lower absorption edges, are left out. Started from r²SCAN it averaged 0.1 eV above 24 simple solids' measured gaps, and started from HSE06 0.3, scattering by 0.2. Those tests extrapolated the basis, where this calculation takes the DFT code's correction for it, and their errors needn't hold where compact d or f levels form a band edge. The DFT code calculates the quasiparticle levels. Our own scripts extrapolate them in k-points, apply the DFT code's correction for the incomplete basis, interpolate the corrections onto the crystal's denser bands, and for heavy atoms may estimate spin–orbit coupling from its effect in r²SCAN.", "caveats": ["One step of GW depends on its start. From PBE it usually leaves gaps too narrow, most with shallow filled d levels, or where it more than doubles PBE's gap."]}, "notes": ["G₀W₀ from PBE, by the DFT code, on the structure that r²SCAN relaxed in the DFT code, with the screening's full dependence on frequency and without spin–orbit coupling or phonons."], "caution": "Some of these results are doubtful; see the notes after them.", "values": {"band_gap_by_G₀W₀_from_PBE_in_eV": 3.13, "least_direct_gap_by_G₀W₀_from_PBE_in_eV": 3.13, "excess_of_the_least_direct_gap_over_the_band_gap_by_G₀W₀_from_PBE_in_eV": 0}, "structure": {"cell": {"a": 13.806, "b": 10.267, "c": 8.093}, "sites": [["K", "4b", 0.25, 0.1064, 0.0047], ["V", "8c", 0.129, 0.017, 0.4594], ["I", "4b", 0.25, 0.7199, 0.2141], ["I", "8c", 0.0113, 0.2457, 0.2268], ["O", "4a", 0, 0, 0.5043], ["O", "4b", 0.25, 0.5191, 0.8795], ["O", "4b", 0.25, 0.6525, 0.4179], ["O", "8c", 0.0408, 0.1581, 0.9037], ["O", "8c", 0.1005, 0.11, 0.2551], ["O", "8c", 0.0973, 0.6597, 0.7982], ["O", "8c", 0.1496, 0.6175, 0.1309], ["O", "8c", 0.1531, 0.141, 0.5743]], "relaxed_in": "r²SCAN", "starting_structure": "a measured one from the Crystallography Open Database"}, "notes_on_the_results": {"notes": ["Band gap by G₀W₀: 3.13 eV, direct, at the zone-boundary point k = (1, 0, 0). Other k-points, in another valley or along a flat band, lie so near an edge in energy that whether the gap is direct is too close to tell. Taken at face value, the valence band is 0.03 eV lower at the zone-boundary point k = (0.5, 0.5, 0) than at the zone-boundary point k = (1, 0, 0). Here k is in the reciprocal axes of the conventional cell.", "In PBE, G₀W₀'s two edge states lie 1.67 eV apart. The quasiparticles' weights Z are 0.72 at the top and 0.70 at the bottom.", "Convergence: 9 k-points, with the screening and the empty bands cut off at 100 eV, give an unconverged 3.33 eV between the final edge states. Extrapolating the mesh, from 4 and 9 points, changes that by +0.01 eV. The DFT code's own correction for the incomplete basis, taken from two further runs on that finer mesh, one without it and one with it and with the program's own choice of bands and screening cutoff, changes those states' separation by −0.21 eV. An edge lies between the mesh's points, where the correction is interpolated. The numerical error is about ±0.25 eV, mostly from the basis. That error's share from the basis isn't measured for this crystal, but is taken as 40% of the correction, and at least 0.25 eV.", "The compact d levels of V converge very slowly with the basis in GW, so where they form a band edge, the gap rests on the DFT code's correction for that basis, and may be off by a few tenths of an eV. But its accuracy isn't established for V, where the error may be larger. Spin–orbit coupling changes r²SCAN's gap by under 0.02 eV."], "on_the_method": {"caveats": ["The compact d levels of V converge very slowly with the basis in GW, so where they form a band edge, the gap rests on the DFT code's correction for that basis, and may be off by a few tenths of an eV. But its accuracy isn't established for V, where the error may be larger.", "An edge lies between the mesh's points, where the correction is interpolated. The numerical error is about ±0.25 eV, mostly from the basis. That error's share from the basis isn't measured for this crystal, but is taken as 40% of the correction, and at least 0.25 eV."], "uncertainty_of_the_calculation": {"band gap": "0.25 eV"}}}, "run_times": {"this_calculation": ["G₀W₀@PBE quasiparticle energies with their ground state, 2 runs (38 atoms, 1,467 bands, 100 eV screening cutoff): 3.9 min (4 k-points) and 21 min (9 k-points) on 16 vCPUs (AMD EPYC).", "G₀W₀@PBE quasiparticle energies without the basis correction, with their ground state (38 atoms, 9 k-points, 1,467 bands, 100 eV screening cutoff): 2.4 min on 16 vCPUs (Intel Xeon).", "G₀W₀@PBE quasiparticle energies with the basis correction, with their ground state (38 atoms, 9 k-points, 897 bands, 100 eV screening cutoff): 2.8 min on 16 vCPUs (Intel Xeon).", "r²SCAN single point with band energies (38 atoms, 3×3×3 k-mesh, bands at 3 k-points): 31 s on 16 vCPUs (AMD EPYC).", "r²SCAN+SOC single point with band energies (38 atoms, 3×3×3 k-mesh, with a search for the band edges over many further k-points): 72 s on 16 vCPUs (AMD EPYC).", "Together these used 8.4 vCPU-hours."]}}